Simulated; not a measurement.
{"formula": "Sr2FeTaO6", "space_group": "P2_1/c", "property": "magnetic ground state among collinear orders", "method": {"name": "r²SCAN+U (U = 2.5 eV on Fe)", "program": "dft", "known_error": "On oxides and halides with a U in our tests, it told rightly whether a magnet has a net moment or is an antiferromagnet in 158 of 184, missed measured ordered moments by 0.3 μB on average, and gave an order to 10 of 11 that really have none."}, "notes": ["The moments are spins alone, and a site's is that within a sphere whose radius is about 0.4 of its atom's shortest bond.", "A label such as O1 counts that element's sites, in the structure's order.", "The values with spin–orbit coupling rest on a further run, with no atom moved and the spins started along c. All the others leave it out.", "In our tests on oxides, the gap in r²SCAN with a U missed measured ones by 0.5 eV on average, and was about as often too wide as too narrow."], "caution": "Some of these results are doubtful; see the notes after them.", "values": {"magnetic_order": "antiferromagnetic", "kind_of_order_is_decided_in_this_method": true, "net_moment_μB_per_formula_unit": 0.0, "site_moments_μB": {"Fe": [4.03, -4.03], "O1": [0.09, -0.09], "O2": [0.09, -0.09], "O3": [0.09, -0.09]}, "with_spin_orbit": {"sizes_of_spin_moments_μB": {"Fe": 4.03}}, "without_it_on_the_same_k_points": {"sizes_of_spin_moments_μB": {"Fe": 4.03}}, "list_of_orders": [{"order": "the ground state's order (spins opposed in 2/5 of the Fe–Fe pairs at 5.61 Å and all at 5.63 Å)", "energy_meV_per_magnetic_atom": -23}, {"order": "spins opposed in 3/5 of the Fe–Fe pairs at 5.61 Å and none at 5.63 Å", "energy_meV_per_magnetic_atom": -17.2}, {"order": "spins opposed in 2/5 of the Fe–Fe pairs at 5.61 Å and none at 5.63 Å", "energy_meV_per_magnetic_atom": -9.2}, {"order": "spins opposed in 4/5 of the Fe–Fe pairs at 5.61 Å and none at 5.63 Å", "energy_meV_per_magnetic_atom": -6.1}, {"order": "parallel spins", "energy_meV_per_magnetic_atom": 0}]}, "structure": {"cell": {"a": 5.634, "b": 5.613, "c": 9.724, "beta": 125.41}, "sites": [["Sr", "4e", 0.2472, 0.009, 0.7497], ["Fe", "2a", 0, 0, 0], ["Ta", "2d", 0.5, 0, 0.5], ["O", "4e", 0.2137, 0.234, 0.4746], ["O", "4e", 0.241, 0.7383, 0.4745], ["O", "4e", 0.3015, 0.0035, 0.2525]], "relaxed_in": "r²SCAN+U (U = 2.5 eV on Fe)", "starting_structure": "a calculated one from the Materials Project"}, "ground_state": {"method": "r²SCAN+U", "program": "dft", "energy_above_hull_meV_per_atom": 0}, "notes_on_the_results": {"notes": ["By their coarse meshes of k-points, the list's energies can be several meV off.", "Spins are opposed in 2/5 of the Fe–Fe pairs at 5.61 Å and in all at 5.63 Å. The spins form alternating (1 0 −2) layers, 4.6 Å apart.", "This is the lowest state found from nine collinear starts. The list's distances and energies, per Fe, are from rougher runs with fewer k-points, on the structure relaxed from parallel spins. With the two compared states relaxed and with the full k-points, this state lies 23 meV per Fe below parallel spins. The list leaves out further states, from −5.7 up."]}}